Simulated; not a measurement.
{"formula": "Ag3NSeO3", "space_group": "R3c", "property": "surface energy and band edges", "of": {"face": "(0 0 0 1)", "terminations": ["half a plane of Ag, with Se at 0.59 Å beneath it as cut", "half a plane of Ag, with 3 O at 0.70 Å beneath it as cut"]}, "method": {"name": "r²SCAN on a slab, with HSE06 for the band edges that are marked so", "program": "dft", "known_error": "In our tests on ten faces, ionisation energies were on average 0.4 eV off in HSE06 and 0.8 in r²SCAN, and up to 1.1 and 1.7 too low (MgO), and seven faces' affinities 0.3 and 0.4 eV off on average, and up to 0.9 and 1.2; the surface energy is untested."}, "notes": ["The band edges given are the crystal's own.", "Broken N–Se bonds may be left dangling, and a face that rebonds can have a far lower energy and other band edges.", "The surface stress is rough: in our test on one face of a metal, it went from 0.8 to 1.9 N/m with the mesh and the thickness.", "The cut leaves half of one plane on each side, and a face that ends in a whole plane can have very different values.", "The slab's two sides differ, so its energy and stress are their means, and any pair of numbers is in the order of the terminations.", "The slab is bare and stoichiometric. A learned potential (PET-OMat) chose its cut and starting positions, from which r²SCAN relaxed it, with its middle held. A reconstruction may have been missed.", "The remaining notes are on the crystal's structure and ground state.", "r²SCAN puts Cu's and Ag's filled d levels too high, so such a compound's gap is typically 0.8 to 1.5 eV too narrow, and can close."], "caution": "Some of these results are doubtful; see the notes after them.", "structure": {"cell": {"a": 8.462, "c": 11.555}, "sites": [["Ag", "18b", 0.0609, 0.2614, 0], ["N", "6a", 0, 0, 0.068], ["Se", "6a", 0, 0, 0.2174], ["O", "18b", 0.0733, 0.2086, 0.2726]], "relaxed_in": "r²SCAN", "starting_structure": "a measured one from the Crystallography Open Database", "slab": {"atoms": 160, "thickness_A": 19.3, "surface_cell": {"a": 8.46, "b": 14.66, "gamma": 90.0}}}, "values": {"mean_surface_energy_J_per_m2": 0.59, "ionisation_energy_eV": [5.59, 6.08], "electron_affinity_eV": [4.65, 5.13], "ionisation_energy_hse06_eV": [6.21, 6.37], "electron_affinity_hse06_eV": [4.35, 4.51], "work_function_eV": [5.46, 5.94], "mean_tensile_surface_stress_averaged_over_directions_N_per_m": 0.0, "outer_atoms_move_out_from_slab_middle_A": [{"Ag": {"least": -1.13, "greatest": -0.7}}, {"Ag": {"least": -1.76, "greatest": -1.29}}]}, "ground_state": {"method": "r²SCAN", "program": "dft", "energy_above_hull_meV_per_atom": 327, "magnetic_order": "none"}, "notes_on_the_results": {"notes": ["Relaxing moves Ag atoms by up to 2.3 Å, so the values are of a face that has rearranged, and may no longer end as it was cut.", "The slab has next to no gap, because its faces have states of their own or charge passes between them. Moments or a larger reconstruction could open a gap and lower the energy.", "HSE06 was run on a mesh that is coarse for a slab with no gap, so its band edges are less sure.", "The cut breaks 2.4 Ag–N (2.15 Å), 2.4 Ag–O (2.18 Å) and 1.6 N–Se (1.73 Å) bonds per nm², besides 9.7 Ag–O (2.78 to 2.79 Å) and 4.8 Ag–Ag (3.13 Å) contacts, for the two new faces together.", "Another cut of this face, which the learned potential puts about as low or lower, wasn't calculated to the end or failed a check."]}, "run_times": {"this_property": ["The learned potential PET-OMat, first guess at the structure, which DFT may not use (16 atoms): 18 s on 4 vCPUs (AMD EPYC).", "The learned potential PET-OMat, screening and relaxations of candidate slabs, 3 runs (at most 128 atoms): from 2.3 min (1 face) to 10 min (12 faces) on 16 vCPUs, summing to 16 min.", "r²SCAN single point, 21 runs: from 19 s (48 atoms, 6 k-points, cell with vacuum) to 17 min (160 atoms, 28 k-points, cell with vacuum) on 16 vCPUs, summing to 78 min.", "r²SCAN single point, 3 runs (16 atoms): from 39 s (144 k-points) to 43 s (150 k-points) on 4 vCPUs (AMD EPYC), summing to 2.0 min.", "r²SCAN relaxation in a fixed cell, 8 runs (cell with vacuum): from 97 s (48 atoms, 12 k-points, 9 steps) to 20 min (160 atoms, 15 k-points, 10 steps) on 16 vCPUs, summing to 53 min.", "r²SCAN single point, 2 runs (cell with vacuum): 75 s (96 atoms, 6 k-points) and 14 min (160 atoms, 28 k-points) on 16 vCPUs (AMD EPYC).", "r²SCAN single point with band energies (160 atoms, 28 k-points, bands at 17 k-points, cell with vacuum): 19 min on 16 vCPUs (AMD EPYC).", "HSE06 single point (16 atoms, 80 k-points): 49 s on 16 vCPUs (AMD EPYC).", "r²SCAN single point with band energies, 2 runs (16 atoms, bands at 1 k-point): 17 s (80 k-points) and 18 s (108 k-points) on 4 vCPUs (AMD EPYC).", "r²SCAN single point with band energies, 2 runs (bands at 17 k-points, cell with vacuum): 3.2 min (80 atoms, 20 k-points) and 8.3 min (96 atoms, 42 k-points) on 16 vCPUs (AMD EPYC).", "HSE06 single point (96 atoms, 6 k-points, cell with vacuum): 13 min on 32 vCPUs (Intel Xeon).", "HSE06 single point (64 atoms, 9 k-points, cell with vacuum): 9.2 min on 16 vCPUs (AMD EPYC).", "HSE06 single point (48 atoms, 6 k-points, cell with vacuum): 20 min on 16 vCPUs (AMD EPYC).", "Together these used 66 vCPU-hours.", "These runs were for 5 cuts of its faces together."]}}